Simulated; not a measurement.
{"series": "N on Si's site in Si, at each charge, as a scatterer of heat", "what_changes": "the charge", "about": "These values are gathered from the members' own records, and the series may have further members that aren't given here. A pair of members is compared in the methods that have both. The methods disagree on it if two put it in opposite orders, each by more than any stated margin, and it's otherwise too close to tell if one is within that margin. Signs are counted likewise. A percentage is null where the mean size is within the margin. Agreement between methods doesn't show that they're right.", "quantities": [{"quantity": "the thermal resistivity that 1e20 defects per cm³ add at 300 K, in m K/kW", "methods_and_checks": ["Each value is from VASP's force constants in that method, our T-matrix for one defect, and phono3py's Boltzmann equation, with our own sum over the three lowest branches. HSE06 and PBEsol take part of their force constants from r²SCAN, so the three aren't independent. Scattering by free carriers is left out, and for dopants that give them the measured added resistivity is typically four times r²SCAN's. For other impurities r²SCAN's is typically off by a factor of 1.6, either way. Both missed our pass mark of 1.5. Defects nearly always lower the conductivity, so the tally of signs says little here."], "members": [{"member": "a charge of +1", "r²SCAN": 2.26, "HSE06": 2.2, "PBEsol": 2.5}, {"member": "a charge of 0", "note": "In r²SCAN the guest has moved 0.6 Å off the site of the Si that it replaces, so it isn't a plain substitution.", "r²SCAN": 5.65, "HSE06": 5.48, "PBEsol": 7.53}, {"member": "a charge of −1", "note": "In r²SCAN the guest has moved 0.8 Å off the site of the Si that it replaces, so it isn't a plain substitution.", "r²SCAN": 8.84, "HSE06": 8.79, "PBEsol": 12.7}], "agreement": {"all methods": {"on_each_member's_sign": {"agree": 3, "disagree": 0}, "on_each_pair's_order": {"agree": 3, "disagree": 0}}, "HSE06 against r²SCAN": {"on_each_member's_sign": {"agree": 3, "disagree": 0}, "on_each_pair's_order": {"agree": 3, "disagree": 0}, "mean_difference": -0.0933, "mean_absolute_difference_as_percent_of_the_mean_size": 1.7, "mean_absolute_difference_in_changes_between_members_as_percent_of_their_mean_size": 1.8}, "PBEsol against r²SCAN": {"on_each_member's_sign": {"agree": 3, "disagree": 0}, "on_each_pair's_order": {"agree": 3, "disagree": 0}, "mean_difference": 1.99, "mean_absolute_difference_as_percent_of_the_mean_size": 35.7, "mean_absolute_difference_in_changes_between_members_as_percent_of_their_mean_size": 55.0}}}, {"quantity": "the fall in the conductivity, as a mean over directions, at 300 K with 1e20 defects per cm³, in per cent", "methods_and_checks": ["Each value is from VASP's force constants in that method, our T-matrix for one defect, and phono3py's Boltzmann equation, with our own sum over the three lowest branches. HSE06 and PBEsol take part of their force constants from r²SCAN, so the three aren't independent. Scattering by free carriers is left out, and for dopants that give them the measured added resistivity is typically four times r²SCAN's. For other impurities r²SCAN's is typically off by a factor of 1.6, either way. Both missed our pass mark of 1.5. Defects nearly always lower the conductivity, so the tally of signs says little here."], "members": [{"member": "a charge of +1", "r²SCAN": 26.4, "HSE06": 26.9, "PBEsol": 24.1}, {"member": "a charge of 0", "note": "In r²SCAN the guest has moved 0.6 Å off the site of the Si that it replaces, so it isn't a plain substitution.", "r²SCAN": 47.3, "HSE06": 47.9, "PBEsol": 49.0}, {"member": "a charge of −1", "note": "In r²SCAN the guest has moved 0.8 Å off the site of the Si that it replaces, so it isn't a plain substitution.", "r²SCAN": 58.4, "HSE06": 59.5, "PBEsol": 61.7}], "agreement": {"margin": 1.0, "all methods": {"on_each_member's_sign": {"agree": 3, "disagree": 0}, "on_each_pair's_order": {"agree": 3, "disagree": 0}}, "HSE06 against r²SCAN": {"on_each_member's_sign": {"agree": 3, "disagree": 0}, "on_each_pair's_order": {"agree": 3, "disagree": 0}, "mean_difference": 0.733, "mean_absolute_difference_as_percent_of_the_mean_size": 1.7, "mean_absolute_difference_in_changes_between_members_as_percent_of_their_mean_size": 1.9}, "PBEsol against r²SCAN": {"on_each_member's_sign": {"agree": 3, "disagree": 0}, "on_each_pair's_order": {"agree": 3, "disagree": 0}, "mean_difference": 0.9, "mean_absolute_difference_as_percent_of_the_mean_size": 5.5, "mean_absolute_difference_in_changes_between_members_as_percent_of_their_mean_size": 17.5}}}, {"quantity": "the guest's mean stiffness against being moved alone, as a change in per cent from that of the atom that it replaces", "methods_and_checks": ["Each value is from VASP's force constants in that method, our T-matrix for one defect, and phono3py's Boltzmann equation, with our own sum over the three lowest branches. HSE06 and PBEsol take part of their force constants from r²SCAN, so the three aren't independent. Scattering by free carriers is left out, and for dopants that give them the measured added resistivity is typically four times r²SCAN's. For other impurities r²SCAN's is typically off by a factor of 1.6, either way. Both missed our pass mark of 1.5."], "members": [{"member": "a charge of +1", "r²SCAN": -34.0, "HSE06": -28.0, "PBEsol": -30.0}, {"member": "a charge of 0", "note": "In r²SCAN the guest has moved 0.6 Å off the site of the Si that it replaces, so it isn't a plain substitution.", "r²SCAN": 1.0, "HSE06": 5.0, "PBEsol": -1.0}, {"member": "a charge of −1", "note": "In r²SCAN the guest has moved 0.8 Å off the site of the Si that it replaces, so it isn't a plain substitution.", "r²SCAN": 7.0, "HSE06": 11.0, "PBEsol": 4.0}], "agreement": {"margin": 2.0, "all methods": {"on_each_member's_sign": {"agree": 2, "disagree": 0, "too_close_to_tell": 1}, "on_each_pair's_order": {"agree": 3, "disagree": 0}}, "HSE06 against r²SCAN": {"on_each_member's_sign": {"agree": 2, "disagree": 0, "too_close_to_tell": 1}, "on_each_pair's_order": {"agree": 3, "disagree": 0}, "mean_difference": 4.67, "mean_absolute_difference_as_percent_of_the_mean_size": 33.3, "mean_absolute_difference_in_changes_between_members_as_percent_of_their_mean_size": 4.9}, "PBEsol against r²SCAN": {"on_each_member's_sign": {"agree": 2, "disagree": 0, "too_close_to_tell": 1}, "on_each_pair's_order": {"agree": 3, "disagree": 0}, "mean_difference": -0.333, "mean_absolute_difference_as_percent_of_the_mean_size": 21.4, "mean_absolute_difference_in_changes_between_members_as_percent_of_their_mean_size": 17.1}}}]}